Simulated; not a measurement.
{"formula": "Ba3Nb5O15", "space_group": "P4/mbm", "property": "electron–phonon coupling and superconductivity", "method": {"name": "An attempt at harmonic phonons and their coupling to the electrons by linear response in PBEsol, without spin–orbit coupling", "program": "dft", "known_error": "In our tests on 33 superconductors, which were without spin–orbit coupling, it missed the measured transition temperatures by a factor of about two on average, and 19 values of λ that are inferred from experiment by a factor of 1.4."}, "notes": ["It's in PBEsol since the DFT code's linear response in r²SCAN could have outlasted the time that we give a run."], "caution": "The crystal's structure or ground state is in some doubt; see the notes after the results.", "values": {"electron_phonon_coupling_lambda": null, "superconducting_temperature_K": null}, "structure": {"cell": {"a": 12.642, "c": 3.987}, "sites": [["Ba", "2a", 0, 0, 0], ["Ba", "4g", 0.1688, 0.6688, 0], ["Nb", "2c", 0, 0.5, 0.5], ["Nb", "8j", 0.0772, 0.2132, 0.5], ["O", "2d", 0, 0.5, 0], ["O", "4h", 0.2804, 0.7804, 0.5], ["O", "8i", 0.0779, 0.2087, 0], ["O", "8j", 0.0071, 0.6565, 0.5], ["O", "8j", 0.0686, 0.86, 0.5]], "relaxed_in": "r²SCAN", "starting_structure": "a calculated one from the Materials Project"}, "ground_state": {"method": "r²SCAN", "program": "dft", "energy_above_hull_meV_per_atom": 1, "magnetic_order": "none"}, "notes_on_the_results": {"notes": ["No value is given. In PBEsol it has an imaginary harmonic phonon, of 3.7i meV at q = (0, 0, 0.5) in the reciprocal axes of the cell that is given. The crystal may distort, or be held by its atoms' own motion, or the functional may be wrong. A mode this small can also come from too few k-points. Over the two modes of that frequency, O has 65% of the atoms' mean square displacement and Ba 35%. That displacement is 72% in the plane of a and b and 28% along c. Of the mean square motion between O and its nearest neighbours (Nb), nearly all is across the bonds. The run stops at the first phonon past about 2.5i meV, so any that it hadn't reached may be more strongly imaginary. There were 2 runs, in which the phonons' mesh, the k-points and the Fermi surface's mesh stood for supercells of the following widths. At 12, 36 and 95 Å, a calculated phonon was imaginary, at 1.9i meV. At 15, 30 and 119 Å, a calculated phonon was imaginary, at 3.7i meV. For the linear response, the crystal was first relaxed again in PBEsol, where its volume is 1.3% smaller.", "The remaining notes are on the crystal's structure and ground state.", "The ground state's Fermi level lies about 0.5 eV above a gap of about 2.3 eV, with 2 electrons between them for every 46 atoms. A functional without exact exchange, or a high symmetry, can spread out a carrier that the real crystal traps."]}, "run_times": {"this_property": ["PBEsol single point (46 atoms, 16 k-points): 27 s on 4 vCPUs (AMD EPYC).", "PBEsol single point (46 atoms, 144 k-points): 25 s on 16 vCPUs (AMD EPYC).", "PBEsol relaxation (46 atoms, 90 k-points, 6 steps): 28 s on 16 vCPUs (AMD EPYC).", "PBEsol DFPT electron–phonon coupling with its ground state, Boltzmann resistivity and Eliashberg equations, stopped early after an imaginary phonon, 2 runs (46 atoms): 37 min (32 k-points, 4-point q-mesh) and 5.3 h (81 k-points, 3-point q-mesh) on 60 vCPUs (Intel Xeon).", "Together these used 359 vCPU-hours."]}}